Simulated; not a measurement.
{"formula": "NdAlO3", "space_group": "R-3c", "property": "phonon spectrum", "method": {"name": "harmonic phonons by finite displacements in r²SCAN", "program": "Our DFT code for the forces and phonopy 4.13 for the interpolation, with our own scripts for the force constants and sums", "known_error": "In our tests of r²SCAN on insulators without moments, the highest optical frequency at Γ, without any longitudinal shift, was typically 1.3% from the measured one (91 crystals) and the entropy at 298 K 1.2% (62), with nine in ten within about 6 and 4%, but one soft polar mode was 30% too low."}, "notes": ["The force constants are from frozen waves at 8 distinct wavevectors, on a superlattice that is at least 15 Å across.", "The LO–TO splitting is from Born charges and ε∞ found by perturbation theory in our DFT code with r²SCAN.", "The sums over the modes are given whether or not the crystal survives to each temperature, and leave out anharmonicity and thermal expansion.", "The sums also lack the part of the 4f electrons that are held in the core.", "An instability between the calculated wavevectors could be missed, as could a weak one to a uniform strain.", "The Debye temperature is that of a Debye spectrum with the same mean frequency, and can lie far from the usual one, which rests on the sound waves.", "The dispersion's lines are in the reciprocal axes of the conventional cell, and run from Γ up to the wave that doubles the primitive cell. A point with * is interpolated, which is least sure for the lowest branches, and can make a real mode imaginary. At ζ = 0 the longitudinal modes have their shift for that direction.", "Wavevectors q are in the reciprocal axes of the conventional cell.", "Our tests of these vibrations against measurement had no crystal with a partly filled 4f shell in the core.", "The remaining notes are on the crystal's structure and ground state.", "Nd is calculated as trivalent, with its 4f electrons held in the core, so their moment and levels are left out. Its PAW file is pslibrary's, regenerated with an added f projector that was set by agreement with VASP.", "The gap in r²SCAN is usually too narrow, but the 4f levels that are left out, above all Pr's and Tb's, can really lie inside a wide gap, and make the real one narrower still."], "values": {"has_imaginary_modes": false, "highest_frequency_cm-1": 774, "optical_frequencies_at_gamma_cm-1": [54, 54, 127, 150, 171, 171, 200, 200, 264, 317, 317, 414, 429, 439, 439, 469, 484, 484, 500, 500, 507, 515, 515, 641, 674, 674, 774], "frequencies_at_zone_boundary_cm-1": {"q = (0, 1/2, 1)": [77, 94, 115, 118, 137, 151, 223, 248, 251, 306, 330, 360, 363, 379, 383, 386, 403, 412, 431, 441, 492, 540, 547, 563, 635, 639, 657, 661, 677, 736], "q = (1/2, 0, 1/2)": [97, 97, 116, 116, 133, 133, 200, 200, 230, 230, 291, 291, 370, 370, 405, 405, 441, 441, 472, 472, 485, 485, 577, 577, 594, 594, 602, 602, 764, 764], "q = (0, 0, 3/2)": [119, 119, 119, 119, 134, 134, 232, 232, 232, 232, 348, 348, 368, 368, 411, 411, 411, 411, 490, 490, 490, 490, 564, 564, 595, 595, 595, 595, 758, 758]}, "dispersion_cm-1": {"(ζ, 0, 0)": {"ζ = 0": [0, 0, 0, 54, 54, 127, 150, 171, 171, 200, 264, 273, 317, 318, 414, 429, 439, 469, 484, 484, 498, 500, 507, 515, 515, 622, 641, 674, 752, 774], "ζ = 3/4": [96, 103, 112, 130, 142, 147, 223, 226, 241, 256, 292, 326, 334, 381, 403, 404, 434, 446, 451, 485, 488, 493, 538, 585, 587, 596, 604, 653, 740, 758], "ζ = 3/2": [77, 94, 115, 118, 137, 151, 223, 248, 251, 306, 330, 360, 363, 379, 383, 386, 403, 412, 431, 441, 492, 540, 547, 563, 635, 639, 657, 661, 677, 736]}, "(ζ, ζ, 0)": {"ζ = 0": [0, 0, 0, 54, 54, 127, 150, 171, 171, 200, 264, 273, 317, 318, 414, 429, 439, 469, 484, 484, 498, 500, 507, 515, 515, 622, 641, 674, 752, 774], "ζ = 1/3*": [92, 99, 107, 115, 141, 149, 221, 246, 252, 280, 319, 324, 329, 362, 374, 417, 431, 437, 452, 468, 479, 511, 547, 583, 606, 610, 627, 645, 741, 742], "ζ = 1/2": [77, 94, 115, 118, 137, 151, 223, 248, 251, 306, 330, 360, 363, 379, 383, 386, 403, 412, 431, 441, 492, 540, 547, 563, 635, 639, 657, 661, 677, 736]}, "(0, 0, ζ)": {"ζ = 0": [0, 0, 0, 54, 54, 127, 171, 171, 200, 200, 264, 267, 317, 317, 414, 439, 439, 469, 484, 484, 500, 500, 507, 515, 515, 572, 674, 674, 733, 774], "ζ = 3/4*": [75, 75, 121, 126, 128, 128, 194, 194, 220, 220, 277, 299, 349, 349, 395, 448, 453, 453, 469, 469, 515, 515, 521, 521, 526, 576, 653, 653, 740, 771], "ζ = 3/2": [119, 119, 119, 119, 134, 134, 232, 232, 232, 232, 348, 348, 368, 368, 411, 411, 411, 411, 490, 490, 490, 490, 564, 564, 595, 595, 595, 595, 758, 758]}}, "density_of_states": {"bin_width_cm-1": 40, "percent_of_modes": [0, 1, 10, 9, 2, 6, 5, 5, 6, 5, 9, 8, 7, 4, 5, 7, 3, 0, 5, 1]}, "mean_frequency_cm-1": 387, "mean_frequency_by_element_cm-1": {"Nd": 137, "Al": 438, "O": 453}, "debye_temperature_of_the_mean_frequency_K": 742, "widest_gap_cm-1": 0, "zero_point_energy_meV_per_atom": 72.0, "vibrational_free_energy_meV_per_atom": {"50 K": 72, "100 K": 71, "200 K": 63, "298 K": 48, "600 K": -31, "1000 K": -191}, "vibrational_entropy_J_per_K_mol_atoms": {"50 K": 1.0, "100 K": 4.0, "200 K": 11.0, "298 K": 17.4, "600 K": 32.1, "1000 K": 44.2}, "isochoric_heat_capacity_J_per_K_mol_atoms": {"50 K": 2.5, "100 K": 6.6, "200 K": 14.0, "298 K": 18.3, "600 K": 22.9, "1000 K": 24.2}, "isochoric_specific_heat_at_298_K_J_per_g_K": 0.418, "mean_on_site_force_constant_N_per_m": {"Nd": 212, "Al": 331, "O": 222}, "rms_displacement_along_one_axis_at_298_K_Å": {"Nd": 0.063, "Al": 0.054, "O": 0.073}, "rms_displacement_along_one_axis_at_0_K_Å": {"Nd": 0.031, "Al": 0.04, "O": 0.054}, "rms_displacement_by_axis_at_298_K_Å": {"Nd": {"c": 0.066, "perpendicular to c": 0.062}, "Al": {"c": 0.054, "perpendicular to c": 0.055}, "O": {"c": 0.076, "perpendicular to c": 0.071}}}, "measured": ["Measured: standard entropy 99.3 J/(mol K) (298.15 K, adiabatic calorimetry).", "Measured: standard entropy 19.86 J/(K·mol of atoms) (298.15 K, adiabatic calorimetry)."], "structure": {"cell": {"a": 5.335, "c": 12.914}, "sites": [["Nd", "6a", 0, 0, 0.25], ["Al", "6b", 0, 0, 0], ["O", "18e", 0.4514, 0, 0.25]], "relaxed_in": "r²SCAN", "starting_structure": "a calculated one from the Materials Project"}, "ground_state": {"method": "r²SCAN", "program": "our DFT code", "energy_above_hull_meV_per_atom": 0, "magnetic_order_without_4f_moments": "none"}, "notes_on_the_results": {"notes": ["The optical frequencies at Γ are without the shift of the longitudinal modes, which takes none above the highest.", "The zone's boundary is listed only where a wave doubles the cell. The softest mode there has 83% of its kinetic energy on Nd and 17% on O.", "The spectrum has no gap wider than 6 cm⁻¹."]}, "run_times": {"this_property": ["Our DFT code, r²SCAN single point, 30 runs: from 8 s (10 atoms, 128 k-points) to 38 s (20 atoms, 64 k-points) on 4 vCPUs (AMD EPYC), summing to 14 min.", "Our DFT code, r²SCAN single point, 33 runs (40 atoms, 32 k-points): 10 to 25 s each on 16 vCPUs (AMD EPYC), summing to 11 min.", "Our DFT code, r²SCAN DFPT permittivity and Born charges with their ground state (10 atoms, 108 k-points, 144-point k-mesh for the field's response in a reduced basis, 768-point k-mesh for the sum of the electric susceptibility): 2.4 min on 4 vCPUs (AMD EPYC).", "phonopy, phonon spectrum and thermal properties from given force constants (10 atoms): 3 s on 4 vCPUs (Intel Xeon).", "phonopy, phonon density of states from given force constants (10 atoms): 3 s on 4 vCPUs (Intel Xeon).", "phonopy, phonon dispersion from given force constants (10 atoms): 2 s on 4 vCPUs (Intel Xeon).", "Together these used 3.9 vCPU-hours."]}}